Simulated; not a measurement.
{"formula": "TlMgTiBr6", "space_group": "Cc", "property": "refractive index and optical absorption", "method": {"name": "r²SCAN+U+rVV10 by independent particles, moved to HSE06's gap, without excitons, local fields, phonons or spin–orbit coupling", "program": "dft", "known_error": "We have no test on magnets, and in our tests on 54 other crystals with direct gaps over 1.2 eV, it missed the refractive index measured below the gap by 3% on average."}, "notes": ["In a magnet one shift for all transitions is crude, and those within an ion's own shell, which colour many such crystals, are missing. If p, d or f levels of Tl form a band edge, spin–orbit coupling mixes them, which can brighten a weak or forbidden transition, though not one that parity forbids, and can shrink the spread between polarisations.", "The onsets share the error of HSE06's gap. In our tests on 44 magnetic insulators of 3d metals, HSE06 missed the measured gap, mostly an edge of absorption, by 0.7 eV on average, and was usually too wide.", "Coordinates of k are in the reciprocal axes of the conventional cell.", "The remaining notes are on the crystal's structure and ground state.", "The crystal's structure is within 0.1 Å of space group P-31c.", "In our tests on five chlorides and bromides, the gap in r²SCAN with a U was up to 1.5 eV too narrow.", "r²SCAN+U+rVV10 can choose the wrong magnetic order, or give one to a crystal that really has none.", "A U can give moments to a compound with one d electron that really has none, as it does the metal SrVO₃, and VO₂, whose ions really pair.", "With a U, an order of the d orbitals can distort a crystal far more than it really does."], "caution": "The crystal's structure or ground state is in some doubt; see the notes after the results.", "structure": {"cell": {"a": 6.832, "b": 11.844, "c": 14.054, "beta": 90.09}, "sites": [["Tl", "4a", 0, 0.0005, 0], ["Mg", "4a", 0.0058, 0.335, 0.75], ["Ti", "4a", 0.0016, 0.3329, 0.25], ["Br", "4a", 0.126, 0.4968, 0.1408], ["Br", "4a", 0.1837, 0.1876, 0.1438], ["Br", "4a", 0.1944, 0.1849, 0.6428], ["Br", "4a", 0.3118, 0.3142, 0.3566], ["Br", "4a", 0.3187, 0.3111, 0.8593], ["Br", "4a", 0.3748, 0.0049, 0.8567]], "relaxed_in": "r²SCAN+U+rVV10 (U = 1.4 eV on Ti)", "starting_structure": "a calculated one from the Alexandria database"}, "values": {"refractive_index_at_long_wavelengths": 1.95, "electronic_permittivity": 3.81, "refractive_index_at_589_nm": 2.03, "refractive_index_at_589_nm_by_polarisation": {"at 3° from b": 2.02, "at 12° from a": 2.02, "at 11° from c": 2.05}, "birefringence_at_long_wavelengths": 0.021, "birefringence_at_589_nm": 0.029, "abbe_number": null, "onset_of_direct_absorption_at_1_per_μm_eV": 2.71, "onset_above_band_gap_eV": 0.18, "onset_of_direct_absorption_at_10_per_μm_eV": 3.95, "direct_absorption_at_589_nm_per_μm": 0, "efficiency_of_an_ideal_solar_cell_0.5_μm_thick_by_direct_absorption_percent": 5.4}, "ground_state": {"method": "r²SCAN+U+rVV10", "program": "dft", "energy_above_hull_meV_per_atom": 35, "magnetic_order": "ferromagnetic", "kind_of_order_is_decided_in_this_method": false}, "notes_on_the_results": {"notes": ["Every transition is moved up by 0.89 eV, which makes the least direct gap 2.53 eV, as in HSE06. That is also its band gap.", "The transition across r²SCAN+U+rVV10's least direct gap, at the zone-boundary point k = (0, 1, 0), is forbidden or nearly so: its Kane energy 2|p|²/m is under 0.01 eV. The first transition at that point whose mean Kane energy is 1 eV or more lies 1.66 eV higher.", "Some polarisation reaches 1 per μm at 2.67 eV, and at 2.75 eV all of them do, a spread of 0.08 eV. The first polarisation lies at 21° from c and the last along b, 90° apart.", "Up to 10 eV, the mean ε₂, smoothed by 0.1 eV, has peaks of 0.14 at 2.8 eV, 0.80 at 3.5 eV, 5.1 at 6.3 eV and 4.9 at 7.0 eV.", "The mean index rises by 0.0787 from 656 to 486 nm, for an Abbe number of 13.1, which doesn't count, since the crystal absorbs at or near those wavelengths.", "Sunlight (AM1.5G) offers 5.9 mA/cm² above the band gap of 2.53 eV, of which a film 500 nm thick on a mirror, with no reflection at its front, absorbs 2.7. With only the radiative loss of a perfect absorber with that gap, a film's efficiency would be 5.4%.", "The remaining notes are on the crystal's structure and ground state.", "The crystal's relaxation began in space group P-31c with 18 atoms in the primitive cell, and didn't keep that symmetry.", "The magnetic order is undecided, since the lowest states are too close to rank with confidence.", "The gap depends on the order: in r²SCAN+U+rVV10 and on the same k-points, another state, with opposed spins and no net moment, has a gap that is 0.15 eV wider."]}, "run_times": {"this_property": ["HSE06 single point with band energies (18 atoms, 18 k-points, bands at 5 k-points, spin-polarised): 2.6 min on 32 vCPUs (Intel Xeon).", "r²SCAN+U+rVV10 single point with independent-particle optics (18 atoms, 80 k-points, 187 bands, k·p interpolation between the k-points, spin-polarised): 3.1 min on 16 vCPUs (Intel Xeon).", "r²SCAN+U+rVV10 single point with independent-particle optics (18 atoms, 80 k-points, 1 k-point for the optics, 45 empty bands, spin-polarised): 4.8 min on 16 vCPUs (Intel Xeon).", "Together these used 3.5 vCPU-hours."]}}